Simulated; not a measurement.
{"formula": "SrCaCu2O4", "space_group": "I4/mmm", "property": "Bader charges", "method": {"name": "r²SCAN+U (U = 3 eV on Cu), with Bader's analysis of the density", "program": "our DFT code", "known_error": "In our tests on over 100 crystals, our DFT code's and VASP's mean charges of an element differed by 0.01 e in the median, and by about 0.3 e at most, in perchlorates, where our DFT code's match a calculation with all the electrons."}, "notes": ["A Bader charge is not an oxidation state: in a salt it's usually smaller, and in an alloy it also counts how the atoms share the space.", "Our own script averages the atoms' charges, and gives any maximum of the density on a bond between two like atoms of a non-metal or metalloid to those atoms.", "The remaining notes are on the crystal's structure and ground state.", "In our tests on ten oxides and oxychlorides of divalent Cu, the gap in r²SCAN with a U missed measured ones by 0.4 eV on average, and was from 1.0 too narrow to 0.4 too wide.", "r²SCAN+U can choose the wrong magnetic order, or give one to a crystal that really has none."], "caution": "The crystal's structure or ground state is in some doubt; see the notes after the results.", "values": {"mean_charges_e": {"Sr": 1.57, "Ca": 1.59, "Cu": 1.01, "O": -1.3}, "mean_basin_volumes_Å3": {"Sr": 14.7, "Ca": 11.8, "Cu": 11.6, "O": 12.6}}, "structure": {"cell": {"a": 5.501, "c": 6.604}, "sites": [["Sr", "2a", 0, 0, 0], ["Ca", "2b", 0, 0, 0.5], ["Cu", "4d", 0, 0.5, 0.25], ["O", "8f", 0.25, 0.25, 0.25]], "relaxed_in": "r²SCAN+U (U = 3 eV on Cu)", "starting_structure": "a calculated one from the Alexandria database"}, "ground_state": {"method": "r²SCAN+U", "program": "our DFT code", "energy_above_hull_meV_per_atom": 29, "magnetic_order": "antiferromagnetic"}, "notes_on_the_results": {"notes": ["The remaining notes are on the crystal's structure and ground state.", "In rougher runs, whose k-points may differ, another magnetic order has nearly the lowest one's energy, and a gap in r²SCAN+U that is about 0.4 eV narrower."]}, "run_times": {"this_property": ["Our DFT code, r²SCAN+U single point with Bader charges (8 atoms, 384 k-points, spin-polarised): 48 s on 4 vCPUs (AMD EPYC)."]}}